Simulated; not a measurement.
{"molecule": "TiF3(NMe2)", "what": "How (dimethylamido)trifluorotitanium ionises, takes up an electron and breaks into ions, in the gas", "formula": "C2H6F3NTi", "ligands": {"NMe2": "dimethylamido"}, "about": "Each species is calculated as one molecule in vacuum, in its lowest form found. Molecules are chosen to fill series, and some have never been made.", "series": ["The ions of MF3(NMe2), in the gas", "The ions of Ti(NMe2)X3, in the gas", "The ions of TiF3X, in the gas", "The ions of TiFₙ(NMe2), in the gas", "The ions of TiF₄₋ₙ(NMe2)ₙ, in the gas", "Ions by the loss of F from MF3(NMe2), in the gas", "Ions by the loss of X from Ti(NMe2)X3, in the gas", "Ions by the loss of F from TiF3X, in the gas", "Ions by the loss of F from TiFₙ(NMe2), in the gas", "Ions by the loss of F from TiF₄₋ₙ(NMe2)ₙ, in the gas", "Ions by the loss of NMe2 from MF3(NMe2), in the gas", "Ions by the loss of NMe2 from Ti(NMe2)X3, in the gas", "Ions by the loss of X from TiF3X, in the gas", "Ions by the loss of NMe2 from TiFₙ(NMe2), in the gas", "Ions by the loss of NMe2 from TiF₄₋ₙ(NMe2)ₙ, in the gas"], "method": {"program": "PySCF 2.15.1, with density fitting. Our own code converges most of its orbitals, by direct minimisation, moves the atoms, and does some of its sums in a faster order.", "structures": "Relaxed in ωB97X-D3(BJ) and def2-TZVP (def2-SVP on C and H past 12 atoms), with core potentials beyond Kr, and with diffuse s and p functions for an anion. Differences of its forces gave the harmonic vibrations. Hirshfeld's charges and spins rest on spherical, spin-restricted Hartree–Fock atoms in their ground configurations, with fractional fillings.", "search": "A neutral's shapes, conformers and spins were searched with the learned potential OrbMol-v2, and then with DFT. Each ion was relaxed in its likely spins, first in def2-SVP, from the neutral's structure, from forms that the potential proposed and, with up to 8 atoms, from stretched and bent ones. NMe2⁺ also started with a hydrogen moved on to the radical's N, O or S. An ion is given in the lowest form that any start reached, even if its bonds changed. Other isomers weren't searched for, and may lie lower.", "energies": "Differences of single points on those structures, with all electrons and scalar relativity (X2C), in x2c-TZVPPall with diffuse s, p and d functions (on H, x2c-TZVPall with a diffuse s). Each electronic state is the lowest found in ωB97X-D3(BJ), and the other methods start from it. Open shells are unrestricted, and so is a singlet where that was found to lower it. The main method is ωB97M-V, whose VV10 term is added after convergence, and B2GP-PLYP is a double hybrid. Each species has the spin that is lowest in ωB97M-V, unless all three other functionals put another lower. PBE0, and r²SCAN more so, tend to spread a hole or an extra electron too widely, which makes such ions too stable. An anion counts only if it holds its electron, in ωB97M-V and at its own structure, since the energy of one that doesn't depends on the basis.", "CCSD(T)": "On BHandHLYP's determinant of the same state, in x2c-QZVPPall with diffuse s to f functions (on H, x2c-TZVPPall with diffuse s and p). The empty orbitals are cut to the natural ones with fillings over about 10⁻⁴, and MP2 adds the rest. The valence is correlated, with the outer core of groups 1 to 12 and the filled d shell of groups 13 and 14. It isn't extrapolated to a complete basis.", "shared_terms": "Every method's value includes the same spin–orbit shift, from two-component X2C with Boettger's screening, in a split-valence basis, with 30% exact and 70% non-collinear Slater exchange, whose spin part is scaled where a transition metal's spin would otherwise change. In tests that scaling itself lowered a state by up to 0.14 eV (2% of an ionisation energy), and which states had it isn't recorded. The shift can also miss much of a degenerate level's lowering, which matters most in small radicals of heavy metals. Adiabatic values and thresholds are for 0 K, with the same unscaled zero-point energies. Vertical ones have none. An affinity is positive where the anion lies below the neutral.", "neutrals_whose_search_was_refined_in_PBE0-D3(BJ)_in_dft": ["TiF3", "NMe2"]}, "checks_against_measurements": ["On 24 measured vertical ionisation energies of transition metals' compounds (d⁰ and d¹⁰ halides and oxides, metallocenes and two carbonyls), ωB97M-V is off by a mean of 0.22 eV (2.3%), which passes the limit of 5% that was set beforehand, as do its trends. It had no case like this one, so this counts as unchecked.", "On 23 measured adiabatic ionisation energies of transition metals' compounds (small oxides, carbonyls, Cp compounds and three monofluorides), ωB97M-V is off by a mean of 0.22 eV (2.9%), which passes the limit of 5% that was set beforehand, as do its trends. It had no case like this one, so this counts as unchecked.", "On 36 measured adiabatic electron affinities of transition metals' compounds (mostly oxides and carbonyls, with only two halides), ωB97M-V is off by a mean of 0.20 eV (9.8%), which passes the limit of 12% that was set beforehand, as do its trends. It had no case like this one, so this counts as unchecked.", "On 14 measured vertical detachment energies (two thirds of them of metal halides' closed-shell anions), ωB97M-V is off by a mean of 0.13 eV (2.7%), but that is too few to judge. It gave no value for 1 more. Its mean signed error is -2.0%, and its largest is 0.22 eV. Its differences between related molecules are 17% off, and 5 of the 5 that are clearly not zero have the right sign. The other methods' mean errors are PBE0-D3(BJ) 11.1% on 14, r²SCAN-D4 15.0% on 14, B2GP-PLYP-D3(BJ) 5.4% on 14, CCSD(T) 1.2% on 14.", "On 16 measured thresholds of dissociative ionisation (of halomethanes, three hydrides and three carbonyls), ωB97M-V is off by a mean of 0.25 eV (2.1%), which passes the limit of 3% that was set beforehand, as do its trends. It had no case like this one, so this counts as unchecked.", "Vertical affinities and the other thresholds have no check of their own."], "check_of_the_search": "120 of these molecules, of up to 25 atoms, were drawn at random and calculated again from other starts, with twice the search. Of 63 main-group ones, 59 kept their ionisation energies and adiabatic affinity within 0.05 eV (about 0.5% of an ionisation energy), and in 1 a value changed by over 0.2 eV or only one search found the ion. Of 57 with a transition metal, 54 kept their ionisation energies and adiabatic affinity within 0.05 eV (about 0.5% of an ionisation energy), and in none a value changed by over 0.2 eV or only one search found the ion.", "check_in_a_second_code": "Psi4 1.11 repeated ωB97M-V's single points for 56 small molecules drawn at random, from its own first guess and with no search for the electronic state. Of 99 adiabatic ionisation energies and affinities, 88 agree within 0.02 eV (about 0.2% of an ionisation energy, or 1% of an affinity), and 9 differ by over 0.1 eV. In 8 of those Psi4's total energies are the higher, as they would be if it stopped in a higher state. The median difference is 0.3 meV. ", "doubts": ["Some of these results are doubtful; see the notes after them."], "ionisation": {"vertical_ionisation_energy": {"eV": {"ωB97M-V": 9.44, "PBE0-D3(BJ)": 9.33, "r²SCAN-D4": 9.18, "B2GP-PLYP-D3(BJ)": 9.53, "CCSD(T)": 9.62}, "agreement": "They agree on its sign, and span 0.44 eV (5% of ωB97M-V's).", "of_which_eV": {"spin–orbit": 0.0}}, "adiabatic_ionisation_energy": {"eV": {"ωB97M-V": 8.79, "PBE0-D3(BJ)": 8.68, "r²SCAN-D4": 8.59, "B2GP-PLYP-D3(BJ)": 8.88, "CCSD(T)": 8.97}, "agreement": "They agree on its sign, and span 0.38 eV (4% of ωB97M-V's).", "of_which_eV": {"zero-point": -0.05, "spin–orbit": 0.0}}, "the_ion's_relaxation_from_the_neutral's_structure_in_ωB97M-V_eV": -0.6, "the_orbital_that_is_emptied_in_ωB97M-V": {"percent_on": {"N 2p": 61, "H 1s": 17, "Ti 3d": 12, "C 2p": 5, "F 2p": 4}, "rms_radius_Å": 1.6, "without_that_electron_it_is_a": "doublet"}}, "attachment": {"vertical_electron_affinity": {"eV": {"ωB97M-V": 0.36, "PBE0-D3(BJ)": 0.27, "r²SCAN-D4": 0.2, "B2GP-PLYP-D3(BJ)": 0.14, "CCSD(T)": 0.21}, "agreement": "They agree on its sign, and span 0.22 eV (61% of ωB97M-V's).", "of_which_eV": {"spin–orbit": 0.0}}, "adiabatic_electron_affinity": {"eV": {"ωB97M-V": 1.24, "PBE0-D3(BJ)": 1.05, "r²SCAN-D4": 0.67, "B2GP-PLYP-D3(BJ)": 1.01, "CCSD(T)": 1.05}, "agreement": "They agree on its sign, and span 0.57 eV (46% of ωB97M-V's).", "of_which_eV": {"zero-point": 0.09, "spin–orbit": 0.0}}, "anion's_vertical_detachment_energy": {"eV": {"ωB97M-V": 1.94, "PBE0-D3(BJ)": 1.74, "r²SCAN-D4": 1.25, "B2GP-PLYP-D3(BJ)": 1.62, "CCSD(T)": 1.69}, "agreement": "They agree on its sign, and span 0.69 eV (36% of ωB97M-V's).", "of_which_eV": {"spin–orbit": 0.0}}, "the_ion's_relaxation_from_the_neutral's_structure_in_ωB97M-V_eV": -0.79, "the_extra_electron's_orbital_in_the_relaxed_anion_in_ωB97M-V": {"percent_on": {"Ti 3d": 80, "F 2p": 10, "beyond the free atoms' filled and partly filled shells": 9}, "rms_radius_Å": 1.1, "without_that_electron_it_is_a": "singlet"}}, "breaking": {"a_threshold_is": "The least energy that an electron has to bring, for two parts at rest in their lowest forms. An ion can appear later than that, since no barrier or rate of breaking is calculated, and attachment happens only at the molecule's resonances, which aren't calculated either. A negative threshold means that the step gives out energy. To break a bond into neutrals or an ion pair, an electron usually has to excite the molecule first, which can take several eV more than the energy given. Only the breaks that are listed were calculated, and another, such as one within a ligand or the loss of H2 or HX, may need less.", "breaks": [{"parts": [{"species": "TiF2(NMe2)", "name": "(dimethylamido)difluorotitanium", "spins": {"TiF2(NMe2)": "doublet", "TiF2(NMe2)⁺": "singlet", "TiF2(NMe2)⁻": "triplet"}, "in_ωB97M-V_eV": {"adiabatic ionisation energy": 7.59, "adiabatic electron affinity": 0.51}}, {"species": "F", "name": "fluorine atom", "spins": {"F": "doublet", "F⁺": "triplet", "F⁻": "singlet"}, "in_ωB97M-V_eV": {"adiabatic ionisation energy": 17.43, "adiabatic electron affinity": 3.34}}], "thresholds": [{"bond dissociation energy at 0 K": "TiF3(NMe2) → TiF2(NMe2) + F", "eV": {"ωB97M-V": 5.72, "PBE0-D3(BJ)": 5.71, "r²SCAN-D4": 6.07, "B2GP-PLYP-D3(BJ)": 5.9, "CCSD(T)": 5.94}, "agreement": "They agree on its sign, and span 0.36 eV (6% of ωB97M-V's).", "of_which_eV": {"zero-point": -0.09, "spin–orbit": 0.0}}, {"dissociative ionisation": "e⁻ + TiF3(NMe2) → TiF2(NMe2)⁺ + F + 2 e⁻", "eV": {"ωB97M-V": 13.31, "PBE0-D3(BJ)": 13.19, "r²SCAN-D4": 13.34, "B2GP-PLYP-D3(BJ)": 13.22, "CCSD(T)": 13.35}, "agreement": "They agree on its sign, and span 0.16 eV (1% of ωB97M-V's).", "of_which_eV": {"zero-point": -0.06, "spin–orbit": 0.0}, "dissociation_energy_of_TiF3(NMe2)⁺_into_these_in_ωB97M-V_eV": 4.52}, {"dissociative ionisation": "e⁻ + TiF3(NMe2) → TiF2(NMe2) + F⁺ + 2 e⁻", "eV": {"ωB97M-V": 23.15, "PBE0-D3(BJ)": 23.14, "r²SCAN-D4": 23.59, "B2GP-PLYP-D3(BJ)": 23.27, "CCSD(T)": 23.27}, "agreement": "They agree on its sign, and span 0.45 eV (2% of ωB97M-V's).", "of_which_eV": {"zero-point": -0.09, "spin–orbit": 0.0}, "dissociation_energy_of_TiF3(NMe2)⁺_into_these_in_ωB97M-V_eV": 14.36}, {"dissociative attachment": "e⁻ + TiF3(NMe2) → TiF2(NMe2)⁻ + F", "eV": {"ωB97M-V": 5.21, "PBE0-D3(BJ)": 5.19, "r²SCAN-D4": 5.71, "B2GP-PLYP-D3(BJ)": 5.46, "CCSD(T)": 5.53}, "agreement": "They agree on its sign, and span 0.52 eV (10% of ωB97M-V's).", "of_which_eV": {"zero-point": -0.17, "spin–orbit": 0.0}, "dissociation_energy_of_TiF3(NMe2)⁻_into_these_in_ωB97M-V_eV": 6.45}, {"dissociative attachment": "e⁻ + TiF3(NMe2) → TiF2(NMe2) + F⁻", "eV": {"ωB97M-V": 2.38, "PBE0-D3(BJ)": 2.49, "r²SCAN-D4": 2.78, "B2GP-PLYP-D3(BJ)": 2.54, "CCSD(T)": 2.6}, "agreement": "They agree on its sign, and span 0.40 eV (17% of ωB97M-V's).", "of_which_eV": {"zero-point": -0.09, "spin–orbit": 0.0}, "dissociation_energy_of_TiF3(NMe2)⁻_into_these_in_ωB97M-V_eV": 3.62}, {"ion pair": "e⁻ + TiF3(NMe2) → TiF2(NMe2)⁺ + F⁻ + e⁻", "eV": {"ωB97M-V": 9.97, "PBE0-D3(BJ)": 9.97, "r²SCAN-D4": 10.05, "B2GP-PLYP-D3(BJ)": 9.86, "CCSD(T)": 10.01}, "agreement": "They agree on its sign, and span 0.19 eV (2% of ωB97M-V's).", "of_which_eV": {"zero-point": -0.06, "spin–orbit": 0.0}}]}, {"parts": [{"species": "TiF3", "name": "titanium trifluoride", "spins": {"TiF3": "doublet", "TiF3⁺": "singlet", "TiF3⁻": "singlet"}, "in_ωB97M-V_eV": {"adiabatic ionisation energy": 9.47, "adiabatic electron affinity": 1.07}}, {"species": "NMe2", "name": "dimethylaminyl radical", "spins": {"NMe2": "doublet", "NMe2⁺": "singlet", "NMe2⁻": "singlet"}, "in_ωB97M-V_eV": {"adiabatic ionisation energy, to NMe2⁺ (rearranged)": 5.76, "adiabatic electron affinity": 0.47}, "notes": ["NMe2⁺ has 1 stretched or broken C–H bond (1.97 Å) and 1 new N–H contact at a bonding distance (1.02 Å).", "In the search's def2-SVP, the lowest form with the neutral's bonds is a triplet 3.2 eV higher, which may not be a minimum."]}], "thresholds": [{"bond dissociation energy at 0 K": "TiF3(NMe2) → TiF3 + NMe2", "eV": {"ωB97M-V": 3.01, "PBE0-D3(BJ)": 3.08, "r²SCAN-D4": 3.27, "B2GP-PLYP-D3(BJ)": 3.3, "CCSD(T)": 3.38}, "agreement": "They agree on its sign, and span 0.37 eV (12% of ωB97M-V's).", "of_which_eV": {"zero-point": -0.16, "spin–orbit": 0.0}}, {"dissociative ionisation": "e⁻ + TiF3(NMe2) → TiF3⁺ + NMe2 + 2 e⁻", "eV": {"ωB97M-V": 12.48, "PBE0-D3(BJ)": 12.44, "r²SCAN-D4": 12.32, "B2GP-PLYP-D3(BJ)": 12.66, "CCSD(T)": 12.79}, "agreement": "They agree on its sign, and span 0.47 eV (4% of ωB97M-V's).", "of_which_eV": {"zero-point": -0.12, "spin–orbit": 0.0}, "dissociation_energy_of_TiF3(NMe2)⁺_into_these_in_ωB97M-V_eV": 3.69}, {"dissociative ionisation": "e⁻ + TiF3(NMe2) → TiF3 + NMe2⁺ (rearranged) + 2 e⁻", "eV": {"ωB97M-V": 8.77, "PBE0-D3(BJ)": 8.96, "r²SCAN-D4": 9.26, "B2GP-PLYP-D3(BJ)": 9.03, "CCSD(T)": 9.12}, "agreement": "They agree on its sign, and span 0.49 eV (6% of ωB97M-V's).", "of_which_eV": {"zero-point": -0.01, "spin–orbit": 0.0}, "dissociation_energy_of_TiF3(NMe2)⁺_into_these_in_ωB97M-V_eV": -0.02}, {"dissociative attachment": "e⁻ + TiF3(NMe2) → TiF3⁻ + NMe2", "eV": {"ωB97M-V": 1.95, "PBE0-D3(BJ)": 2.19, "r²SCAN-D4": 2.42, "B2GP-PLYP-D3(BJ)": 2.38, "CCSD(T)": 2.4}, "agreement": "They agree on its sign, and span 0.47 eV (24% of ωB97M-V's).", "of_which_eV": {"zero-point": -0.19, "spin–orbit": 0.0}, "dissociation_energy_of_TiF3(NMe2)⁻_into_these_in_ωB97M-V_eV": 3.19}, {"dissociative attachment": "e⁻ + TiF3(NMe2) → TiF3 + NMe2⁻", "eV": {"ωB97M-V": 2.55, "PBE0-D3(BJ)": 2.68, "r²SCAN-D4": 2.87, "B2GP-PLYP-D3(BJ)": 2.84, "CCSD(T)": 2.87}, "agreement": "They agree on its sign, and span 0.32 eV (13% of ωB97M-V's).", "of_which_eV": {"zero-point": -0.23, "spin–orbit": 0.0}, "dissociation_energy_of_TiF3(NMe2)⁻_into_these_in_ωB97M-V_eV": 3.79}, {"ion pair": "e⁻ + TiF3(NMe2) → TiF3⁻ + NMe2⁺ (rearranged) + e⁻", "eV": {"ωB97M-V": 7.71, "PBE0-D3(BJ)": 8.07, "r²SCAN-D4": 8.41, "B2GP-PLYP-D3(BJ)": 8.12, "CCSD(T)": 8.14}, "agreement": "They agree on its sign, and span 0.70 eV (9% of ωB97M-V's).", "of_which_eV": {"zero-point": -0.05, "spin–orbit": 0.0}}]}], "notes": ["In ωB97M-V the lowest dissociative ionisation here is e⁻ + TiF3(NMe2) → TiF3 + NMe2⁺ (rearranged) + 2 e⁻, at 8.77 eV. It's the lowest in the other methods too.", "Of the thresholds given, the lowest whose ion keeps its own bonds is e⁻ + TiF3(NMe2) → TiF3⁺ + NMe2 + 2 e⁻, at 12.48 eV.", "In ωB97M-V the lowest dissociative attachment here is e⁻ + TiF3(NMe2) → TiF3⁻ + NMe2, at 1.95 eV. It's the lowest in the other methods too."]}, "structures": [{"species": "TiF3(NMe2)", "spin": "singlet", "starts_relaxed": {"by the learned potential": 16, "by DFT": 1}, "in_ωB97X-D3(BJ)": {"parts": [{"part": "Ti", "count": 1, "Hirshfeld_charge_e": 0.7}, {"part": "F", "count": 2, "distances_Å": {"Ti–F": 1.775}, "Hirshfeld_charge_e": -0.25}, {"part": "F", "count": 1, "distances_Å": {"Ti–F": 1.762}, "Hirshfeld_charge_e": -0.23}, {"part": "NMe2", "count": 1, "distances_Å": {"Ti–N": 1.833}, "Hirshfeld_charge_e": 0.04}], "angles_degrees": {"F–Ti–F": [107, 113], "F–Ti–N": [107, 108]}, "zero_point_energy_eV": 2.438, "atoms_Å": "Ti 0.000 0.000 0.000; F 1.624 -0.298 -0.649; F -0.295 1.701 0.355; F -0.201 -1.047 1.418; C -2.266 0.288 -1.891; N -1.228 -0.506 -1.263; C -1.148 -1.893 -1.694; H -3.264 -0.144 -1.692; H -2.248 1.315 -1.499; H -2.120 0.331 -2.986; H -0.937 -1.960 -2.776; H -0.337 -2.418 -1.162; H -2.090 -2.428 -1.480"}}, {"species": "TiF3(NMe2)⁺", "spin": "doublet", "⟨S²⟩_in_ωB97M-V": 0.75, "starts_relaxed": {"by the learned potential": 20, "by DFT": 2}, "in_ωB97X-D3(BJ)": {"parts": [{"part": "Ti", "count": 1, "Hirshfeld_charge_e": 0.89, "Hirshfeld_spin": 0.04}, {"part": "F", "count": 3, "distances_Å": {"Ti–F": 1.719}, "Hirshfeld_charge_e": -0.16, "Hirshfeld_spin": 0.01}, {"part": "NMe2", "count": 1, "distances_Å": {"Ti–N": 2.044}, "Hirshfeld_charge_e": 0.58, "Hirshfeld_spin": 0.94}], "angles_degrees": {"F–Ti–F": [113, 115], "F–Ti–N": [103, 104, 105]}, "zero_point_energy_eV": 2.391, "atoms_Å": "Ti 0.000 0.000 0.000; F 1.515 -0.301 -0.754; F -0.363 1.662 0.252; F -0.304 -1.020 1.350; C -2.339 0.224 -2.013; N -1.355 -0.626 -1.396; C -1.310 -2.009 -1.800; H -3.285 -0.323 -2.164; H -2.496 1.140 -1.428; H -1.958 0.508 -3.016; H -1.419 -2.093 -2.894; H -0.382 -2.495 -1.466; H -2.172 -2.530 -1.336"}}, {"species": "TiF3(NMe2)⁻", "spin": "doublet", "⟨S²⟩_in_ωB97M-V": 0.75, "starts_relaxed": {"by the learned potential": 20, "by DFT": 2}, "in_ωB97X-D3(BJ)": {"parts": [{"part": "Ti", "count": 1, "Hirshfeld_charge_e": 0.44, "Hirshfeld_spin": 0.9}, {"part": "F", "count": 1, "distances_Å": {"Ti–F": 1.87}, "Hirshfeld_charge_e": -0.36, "Hirshfeld_spin": 0.01}, {"part": "F", "count": 2, "distances_Å": {"Ti–F": 1.885}, "Hirshfeld_charge_e": -0.37, "Hirshfeld_spin": 0.03}, {"part": "NMe2", "count": 1, "distances_Å": {"Ti–N": 1.96}, "Hirshfeld_charge_e": -0.34, "Hirshfeld_spin": 0.04}], "angles_degrees": {"F–Ti–F": [106, 114, 116], "F–Ti–N": [107]}, "zero_point_energy_eV": 2.344, "atoms_Å": "Ti 0.000 0.000 0.000; F 1.586 0.288 -0.947; F -0.706 1.565 0.778; F 0.067 -1.278 1.379; C -2.211 0.212 -2.034; N -1.322 -0.644 -1.295; C -1.432 -2.022 -1.694; H -3.280 -0.079 -1.911; H -2.115 1.254 -1.685; H -2.008 0.204 -3.132; H -1.164 -2.185 -2.765; H -0.761 -2.652 -1.085; H -2.464 -2.423 -1.563"}}], "notes_on_the_results": {"doubts": ["ωB97M-V is 0.45 eV from CCSD(T) for e⁻ + TiF3(NMe2) → TiF3⁻ + NMe2 (and over 0.35 eV for 2 more thresholds), so the main value is unsure.", "CCSD(T) is unsure, since its triples move it by 0.67 eV for the anion's vertical detachment energy (and over 0.6 eV for 1 threshold).", "The singlet of TiF2(NMe2)⁻ lies too close to its triplet to be sure of its spin.", "The methods disagree on the spin of TiF2(NMe2)⁻: in CCSD(T) the singlet, at the neutral's structure, is 0.12 eV below the relaxed triplet that is given, in electronic energy.", "In the reference determinant of CCSD(T), TiF3⁻ is a mixture of spins (⟨S²⟩ is 0.57, against 0.00 for a pure singlet), which makes CCSD(T) less sure."]}, "run_times": ["search over shapes, conformers and spins, with the learned potential OrbMol-v2, 2 runs (12 to 13 atoms): 21 to 27 s each on 4 vCPUs (AMD EPYC).", "ωB97X-D3(BJ) relaxations of a neutral species, with its vibrations, and its single points in four functionals and with spin–orbit coupling, and its ions at that structure, its Hartree–Fock orbitals and its dipole in small fields, in PySCF, 2 runs (12 to 13 atoms): 528 to 1,166 s each on 8 vCPUs (AMD EPYC, Intel Xeon).", "CCSD(T) in a quadruple-zeta basis, in PySCF, 6 runs (13 atoms): 906 to 7,265 s each on 32 vCPUs (AMD EPYC, Intel Xeon).", "search over the ions' shapes, conformers and spins, with the learned potential OrbMol-v2, 4 runs (4 to 13 atoms): 18 to 78 s each on 4 vCPUs (AMD EPYC).", "ωB97X-D3(BJ) relaxations of a cation, with its vibrations, and its single points in four functionals and with spin–orbit coupling, in PySCF, 2 runs (12 to 13 atoms): 698 to 749 s each on 8 vCPUs (AMD EPYC).", "ωB97X-D3(BJ) relaxations of an anion, with its vibrations, and its single points in four functionals and with spin–orbit coupling, in PySCF, 2 runs (12 to 13 atoms): 1,254 to 1,583 s each on 8 vCPUs (AMD EPYC, Intel Xeon).", "CCSD(T) in a quadruple-zeta basis, in PySCF, 12 runs (4 to 12 atoms): 42 to 5,046 s each on 16 vCPUs (AMD EPYC, Intel Xeon).", "ωB97X-D3(BJ) relaxations of a neutral species, with its vibrations, and its single points in four functionals and with spin–orbit coupling, and its ions at that structure, its Hartree–Fock orbitals and its dipole in small fields, in PySCF, 3 runs (1 to 9 atoms): 14 to 529 s each on 4 vCPUs (AMD EPYC).", "CCSD(T) in a quadruple-zeta basis, in PySCF, 6 runs (1 to 9 atoms): 7 to 250 s each on 4 vCPUs (AMD EPYC, Intel Xeon).", "ωB97X-D3(BJ) relaxations of a cation, with its vibrations, and its single points in four functionals and with spin–orbit coupling, in PySCF, 3 runs (1 to 9 atoms): 10 to 185 s each on 4 vCPUs (AMD EPYC, Intel Xeon).", "ωB97X-D3(BJ) relaxations of an anion, with its vibrations, and its single points in four functionals and with spin–orbit coupling, in PySCF, 3 runs (1 to 9 atoms): 13 to 467 s each on 4 vCPUs (AMD EPYC)."]}